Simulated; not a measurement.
{"formula": "Li2NiCl5", "space_group": "Cmcm", "property": "refractive index and optical absorption", "method": {"name": "r²SCAN+U+rVV10 by independent particles, moved to HSE06's gap, without excitons, local fields, phonons or spin–orbit coupling", "program": "dft", "known_error": "We have no test on magnets, and in our tests on 54 other crystals with direct gaps over 1.2 eV, it missed the refractive index measured below the gap by 3% on average."}, "notes": ["HSE06 can hold up moments and open a false gap in a compound that is really a metal, as many with one d electron or a mixed valence are.", "The onsets share the error of HSE06's gap. In our tests on 44 magnetic insulators of 3d metals, HSE06 missed the measured gap, mostly an edge of absorption, by 0.7 eV on average, and was usually too wide.", "The remaining notes are on the crystal's structure and ground state.", "In our tests on five chlorides and bromides, the gap in r²SCAN with a U was up to 1.5 eV too narrow.", "r²SCAN+U+rVV10 can choose the wrong magnetic order, or give one to a crystal that really has none."], "caution": "Some of these results are doubtful; see the notes after them.", "structure": {"cell": {"a": 5.01, "b": 11.721, "c": 11.139}, "sites": [["Li", "8f", 0, 0.1688, 0.0718], ["Ni", "4c", 0, 0.8041, 0.25], ["Cl", "4c", 0, 0.289, 0.25], ["Cl", "8f", 0, 0.0589, 0.6136], ["Cl", "8f", 0, 0.3271, 0.5998]], "relaxed_in": "r²SCAN+U+rVV10 (U = 2.4 eV on Ni)", "starting_structure": "a calculated one from the Alexandria database"}, "values": {"refractive_index_at_long_wavelengths": 2.42, "electronic_permittivity": 5.84, "refractive_index_at_589_nm": 1.84, "refractive_index_at_589_nm_by_polarisation": {"along a": 1.87, "along b": 1.91, "along c": 2.03}, "birefringence_at_long_wavelengths": 0.877, "birefringence_at_589_nm": 0.16, "abbe_number": null, "onset_of_direct_absorption_at_1_per_μm_eV": 1.25, "onset_above_band_gap_eV": 0.09, "onset_of_direct_absorption_at_10_per_μm_eV": 1.41, "direct_absorption_at_589_nm_per_μm": 23, "efficiency_of_an_ideal_solar_cell_0.5_μm_thick_by_direct_absorption_percent": 29.8}, "ground_state": {"method": "r²SCAN+U+rVV10", "program": "dft", "energy_above_hull_meV_per_atom": 124, "magnetic_order": "antiferromagnetic"}, "notes_on_the_results": {"notes": ["Every transition is moved up by 0.79 eV, which makes the least direct gap 1.25 eV, as in HSE06. The band gap in HSE06 is 1.16 eV, and without phonons nothing is absorbed between the two.", "The transition across r²SCAN+U+rVV10's least direct gap is weak: its Kane energy 2|p|²/m is 0.10 eV, as a mean over polarisations (0.00 along a, 0.00 along b and 0.31 along c). The first transition at that point whose mean Kane energy is 1 eV or more lies 2.27 eV higher.", "Some polarisation reaches 1 per μm at 1.25 eV, and at 1.38 eV all of them do, a spread of 0.12 eV. By axis, it is first reached at 1.37 eV along a, 1.27 eV along b and 1.25 eV along c.", "Up to 8 eV, the mean ε₂, smoothed by 0.1 eV, has peaks of 7.3 at 1.6 eV, 4.7 at 3.7 eV and 1.2 at 5.5 eV.", "Light of 589 nm lies above the direct gap, so the index there is the real part of a complex one, which we haven't tested and which can change fast with the wavelength. The mean index doesn't rise from 656 nm to 486, where it is 1.87 and 1.60, so it has no Abbe number.", "Sunlight (AM1.5G) offers 41.8 mA/cm² above the band gap of 1.16 eV, of which a film 500 nm thick on a mirror, with no reflection at its front, absorbs 37.4 by direct transitions. With only the radiative loss of a perfect absorber with that gap, a film's efficiency would be 29.8%. That is as uncertain as the absorption near the edge.", "The shift exceeds the gap that it corrects, so the strength of the absorption near the edge is uncertain. Where that absorption is strong, the index is uncertain too, even at long wavelengths. In a magnet one shift for all transitions is crude, and those within an ion's own shell, which colour many such crystals, are missing."]}, "run_times": {"this_property": ["HSE06 single point with band energies (32 atoms, 12 k-points, bands at 9 k-points, spin-polarised): 69 s on 32 vCPUs (Intel Xeon).", "r²SCAN+U+rVV10 single point with independent-particle optics (32 atoms, 72 k-points, 263 bands, k·p interpolation between the k-points, spin-polarised): 5.5 min on 16 vCPUs (Intel Xeon).", "r²SCAN+U+rVV10 single point with independent-particle optics (32 atoms, 72 k-points, 1 k-point for the optics, 59 empty bands, spin-polarised): 2.2 min on 16 vCPUs (Intel Xeon).", "Together these used 2.7 vCPU-hours."]}}